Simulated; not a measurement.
{"formula": "SrAu4In", "space_group": "F-43m", "property": "orbital make-up of the electronic states", "method": {"name": "r²SCAN, with Löwdin's projections of the states", "program": "our DFT code", "known_error": "In our tests on 61 crystals, our DFT code and VASP agreed within 0.05 eV on a centre and 1 point on a share nine times in ten, but another choice of orbitals often changes a share by 10 to 60% of itself, and typically moves a centre by 0.1 eV, or by 0.3 for an early metal's d and 0.7 for a metal's p."}, "notes": ["Our DFT code projects the states on free atoms' orbitals, made orthogonal by Löwdin's method, and our own script averages over energy, so counts and shares are approximate.", "A shell's centre is the mean energy of the middle 80% of its filled states, over all its element's atoms, and its marks are the means around their 10% and 90% points. Its count includes its share of the bonds, so a formally empty shell has one too.", "Energies are from the Fermi level, and states are counted down to −12 eV, or −17 for In 5s and In 5p. A shell may have gaps between its marks, so its centre is a mean and needn't be a level. Weight in a distant band can pull a mark far out, and the centre too.", "Densities of states are of both spins, and are converged to about 5%, except beside narrow peaks and in dips. Those at the Fermi level are averaged over about 0.1 eV, so beside a steep edge they take in its tail.", "The rest of the states lies in shells that aren't named, such as most elements' outer s, or in no orbital, as between the atoms. Most metals' empty p shells aren't projected on, so their neighbours' counts and shares take in part of that weight.", "The empty d shell of Sr is projected on for the shares, and not for the counts.", "The d shell of Sr is wide enough to take in part of the neighbours' states, so its weight at the Fermi level can be too high.", "These states are calculated without spin–orbit coupling, which would split Au 5d and In 5p."], "structure": {"cell": {"a": 7.999}, "sites": [["Sr", "4a", 0, 0, 0], ["Au", "16e", 0.6246, 0.6246, 0.6246], ["In", "4c", 0.25, 0.25, 0.25]], "relaxed_in": "r²SCAN", "starting_structure": "a calculated one from the Alexandria database"}, "values": {"filled_shells": {"Au 5d": {"electrons_per_atom": 9.7, "centre_eV": -4.52, "lower_mark_eV": -6.2, "upper_mark_eV": -2.9}, "In 5s": {"electrons_per_atom": 1.6, "centre_eV": -5.05, "lower_mark_eV": -7.4, "upper_mark_eV": -1.9}, "In 5p": {"electrons_per_atom": 2.5, "centre_eV": -2.53, "lower_mark_eV": -6.1, "upper_mark_eV": -0.1}}, "states_at_the_fermi_level_per_eV_per_atom": 0.56, "mean_states_per_eV_per_atom_in_ranges_from_the_fermi_level": {"−1.5 to 0 eV": 0.34, "−0.3 to 0 eV": 0.65, "0 to 0.3 eV": 0.4, "0 to 1.5 eV": 0.31}, "shares_at_the_fermi_level_percent": {"In 5p": 42, "Au 5d": 21, "Sr 4d": 14, "In 5s": 1, "the rest": 22}, "states_at_the_fermi_level_per_eV_per_atom_of_its_element": {"Sr 4d": 0.48, "Au 5d": 0.17, "In 5s": 0.046, "In 5p": 1.4}}, "ground_state": {"method": "r²SCAN", "program": "our DFT code", "energy_above_hull_meV_per_atom": 91, "magnetic_order": "none"}, "notes_on_the_results": {"notes": ["Within 1.5 eV of the Fermi level the density of states, per eV and atom and averaged over about 0.1 eV, is highest (0.65) at −0.15 eV. It stays above half of that from −0.53 to +0.23 eV. Within 1.5 eV of the Fermi level it is lowest (0.099) at +0.70 eV."]}, "run_times": {"this_property": ["Our DFT code, r²SCAN single point with density of states, 2 runs (6 atoms, 8×8×8 k-mesh, 14×14×14 k-mesh for the density of states): 30 to 37 s each on 4 vCPUs (AMD EPYC).", "Of these, the runs added for the analysis of the shells (methods run: r²SCAN) used 2.5 vCPU-minutes.", "Of these, the runs added for the analysis of the Fermi level (methods run: r²SCAN) used 2.0 vCPU-minutes.", "A calculation may also rest on runs that weren't added for it."]}}